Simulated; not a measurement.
{"formula": "Hf3Te2", "space_group": "I4/mmm", "property": "vacancy", "of": {"defect": "Te vacancy", "charge": 0}, "method": {"name": "r²SCAN+rVV10 supercell, relaxed in a fixed cell", "program": "dft", "known_error": "In 25 pure metals the vacancy's energy was 0.3 eV from the measured one on average and up to 1.1 eV off; no alloy or metallic compound was checked, and of magnetic compounds only two oxides, whose O vacancies were 0.3 and 0.9 eV too high."}, "notes": ["It is in a supercell of 50 atoms that repeats every 10.8 Å.", "Its cell was run without spin, so no moment was looked for.", "In the compound the chemical potential of Te is at most its element's, and wherever it is lower, the vacancy costs less by as much.", "The values leave out spin–orbit coupling."], "structure": {"cell": {"a": 3.683, "c": 18.253}, "sites": [["Hf", "2a", 0, 0, 0], ["Hf", "4e", 0, 0, 0.4064], ["Te", "4e", 0, 0, 0.1657]], "relaxed_in": "r²SCAN+rVV10", "starting_structure": "a calculated one from the Materials Project"}, "values": {"formation_energy_with_its_atom_put_in_its_element_eV": 3.26, "the_same_with_no_atom_moved_eV": 3.46, "element_as": "trigonal Te (space group P3_121)", "change_of_net_moment_muB": null}, "ground_state": {"method": "r²SCAN+rVV10", "program": "dft", "energy_above_hull_meV_per_atom": 0, "magnetic_order": "none"}, "notes_on_the_results": {"notes": ["Relaxing moves the nearest atoms: 5 Hf by between 0.07 Å inwards and 0.04 Å outwards.", "A learned potential (PET-OMat) gave DFT its first guess, and found no other low minimum by pushing the atoms around this vacancy."]}, "run_times": {"this_property": ["The learned potential PET-OMat, relaxations of a supercell with a vacancy (49 atoms, 1 defect position): 27 s on 16 vCPUs (AMD EPYC).", "r²SCAN+rVV10 relaxation in a fixed cell, 2 runs (18 k-points, 5 steps): 2.3 min (49 atoms) and 2.7 min (50 atoms) on 16 vCPUs (AMD EPYC).", "r²SCAN+rVV10 single point, 2 runs (5 atoms): 16 s (180 k-points) and 72 s (1,200 k-points) on 4 vCPUs (AMD EPYC).", "r²SCAN+rVV10 single point, 2 runs (49 atoms): 86 s (18 k-points) and 9.5 min (120 k-points) on 16 vCPUs (AMD EPYC).", "Together these used 4.5 vCPU-hours.", "Its runs, timed or not, include those on the perfect crystal, but not any shared ones behind its element's energy."]}}